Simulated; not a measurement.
{"material": "amorphous Fe₆₆W₁₅B₁₀C₉", "nominal_atomic_percent": {"B": 10.0, "C": 9.0, "Fe": 66.0, "W": 15.0}, "how_its_cells_were_made": "The learned potential PET-OMat-S 1.0 cooled 4 melts of about 100 atoms (starting temperature 3700 to 3900 K) at 100 to 110 K/ps, with its pressure corrected to DFT's, to 45% of their starting temperature, and then to 300 K in a few ps. VASP, in r²SCAN at one k-point, with collinear spin from a ferromagnetic start, then relaxed each glass's atoms and volume at 0 K. So fast a quench leaves more disorder than a real glass has, and the composition may really crystallise or unmix.", "cell": "Number 3 of 4. One cell's values scatter about the glass's.", "atoms_in_the_cell": {"B": 10, "C": 9, "Fe": 66, "W": 15}, "structure": {"method": "A learned potential's quench, relaxed in r²SCAN by VASP.", "cubic_cell_side_angstrom": 10.39, "positions_angstrom": {"B": [[7.67, 9.88, 7.44], [3.14, 10.19, 5.76], [0.17, 0.18, 0.57], [8.92, 1.25, 2.77], [9.56, 3.89, 4.27], [0.54, 3.89, 0.98], [5.08, 1.66, 2.5], [10.08, 4.75, 7.76], [5.49, 4.65, 3.53], [0.03, 1.4, 8.27]], "C": [[6.74, 1.03, 4.88], [8.89, 8.47, 2.88], [8.64, 8.73, 10.31], [7.19, 5.03, 6.57], [1.34, 6.73, 9.69], [1.91, 8.03, 4.25], [5.24, 0.31, 8.97], [3.75, 8.64, 1.34], [3.85, 1.48, 1.4]], "Fe": [[5.5, 4.91, 8.15], [2.54, 4.81, 1.14], [3.63, 10.1, 7.74], [0.24, 8.34, 7.9], [7.01, 9.38, 5.27], [0.28, 7.52, 5.19], [5.2, 4.86, 5.77], [5.5, 2.65, 4.47], [8.66, 7.28, 1.26], [6.87, 3.06, 6.88], [2.21, 2.08, 8.56], [6.83, 9.46, 0.15], [8.1, 2.29, 4.36], [8.92, 9.8, 1.54], [5.66, 1.55, 0.36], [5.88, 0.64, 6.61], [9.22, 10.3, 9.12], [1.34, 0.05, 9.36], [4.21, 3.44, 2.08], [4.71, 8.66, 5.8], [0.2, 8.46, 0.02], [1.42, 3.6, 2.95], [0.1, 2.22, 10.14], [3.82, 3.56, 9.87], [3.43, 6.01, 9.61], [9.02, 8.83, 6.38], [6.22, 6.88, 9.52], [0.42, 6.04, 1.03], [8.85, 2.85, 8.57], [3.59, 8.34, 3.27], [3.57, 0.74, 9.99], [9.82, 6.25, 9.2], [6.84, 8.72, 2.78], [1.79, 10.03, 4.17], [9.16, 6.28, 6.54], [2.32, 8.4, 6.21], [2.41, 7.42, 0.92], [3.38, 4.16, 4.32], [8.32, 7.4, 4.33], [3.16, 6.44, 5.26], [6.76, 6.98, 6.63], [2.37, 8.36, 8.92], [6.97, 5.97, 2.31], [5.69, 7.0, 4.23], [9.52, 3.18, 2.38], [0.52, 0.97, 2.36], [5.33, 7.5, 1.38], [0.66, 2.98, 7.17], [2.22, 9.94, 1.3], [1.16, 4.38, 9.39], [4.13, 5.91, 2.65], [9.57, 5.69, 3.15], [5.41, 4.98, 0.61], [6.93, 0.71, 2.81], [9.02, 3.78, 6.26], [2.1, 2.29, 0.86], [7.05, 1.04, 8.7], [9.33, 9.99, 4.14], [0.5, 8.48, 2.54], [4.79, 10.09, 1.8], [6.66, 3.41, 9.64], [8.19, 7.93, 8.62], [4.47, 8.81, 9.87], [5.97, 9.04, 8.03], [7.91, 5.16, 8.4], [2.94, 1.63, 3.24]], "W": [[4.75, 2.24, 8.05], [8.84, 1.12, 6.54], [2.95, 1.96, 5.88], [6.83, 3.29, 2.16], [1.02, 0.16, 6.75], [8.24, 1.66, 0.56], [0.33, 2.0, 4.71], [4.84, 0.13, 4.26], [8.69, 4.57, 0.5], [7.51, 4.83, 4.53], [0.97, 4.72, 5.34], [4.25, 7.08, 7.56], [1.71, 6.26, 3.2], [1.49, 6.26, 7.53], [3.13, 4.34, 7.27]]}}, "density": {"method": "The volume that VASP's r²SCAN gave after the learned potential's quench.", "known_error": "Against 31 measured amorphous metals it was 3% high on average, and its root-mean-square error in a change was 9%.", "g_per_cm3": 9.86}}